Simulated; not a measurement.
{"formula": "Co2NiCu", "space_group": "R-3m", "property": "Bader charges", "method": {"name": "r²SCAN, with Bader's analysis of the density", "program": "our DFT code", "known_error": "In our tests on over 100 crystals, our DFT code's and VASP's mean charges of an element differed by 0.01 e in the median, and by about 0.3 e at most, in perchlorates, where our DFT code's match a calculation with all the electrons."}, "notes": ["A Bader charge is not an oxidation state: in a salt it's usually smaller, and in an alloy it also counts how the atoms share the space.", "Our own script averages the atoms' charges, and gives any maximum of the density on a bond between two like atoms of a non-metal or metalloid to those atoms.", "Electrons between the atoms, as in an electride, count as an atom's unless the density has a maximum there.", "The remaining notes are on the crystal's structure and ground state.", "r²SCAN puts the magnetic metals Cr, Fe and Co too low in energy beside many of their compounds, so one that has been made can seem unstable, most of all where that element is among its competing phases.", "r²SCAN can give a metal moments that are too large, or that the real one lacks, and can choose the wrong order."], "structure": {"cell": {"a": 2.464, "c": 24.881}, "sites": [["Co", "6c", 0, 0, 0.2518], ["Ni", "3a", 0, 0, 0], ["Cu", "3b", 0, 0, 0.5]], "relaxed_in": "r²SCAN", "starting_structure": "a calculated one from the Alexandria database"}, "values": {"mean_charges_e": {"Co": 0.08, "Ni": -0.1, "Cu": -0.05}, "mean_basin_volumes_Å3": {"Co": 10.9, "Ni": 10.8, "Cu": 11.1}}, "ground_state": {"method": "r²SCAN", "program": "our DFT code", "energy_above_hull_meV_per_atom": 95, "magnetic_order": "ferromagnetic"}, "run_times": {"this_property": ["Our DFT code, r²SCAN single point with Bader charges (4 atoms, 5,400 k-points, spin-polarised): 42 s on 16 vCPUs (Intel Xeon)."]}}